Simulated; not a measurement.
{"formula": "KYSiS4", "space_group": "P2_1", "property": "Pockels effect", "method": {"name": "r²SCAN perturbation theory for χ⁽²⁾, the Raman tensors, the Born charges and the vibrations at Γ, in a clamped cell at 0 K and at low optical frequency", "program": "The DFT code, with our own scripts for combining those by Veithen, Gonze and Ghosez's formula", "known_error": "In our tests on ten bulk crystals with gaps over 1.5 eV in r²SCAN, a main entry was typically 16% from the measured one and 0.6 to 1.3 times it, but three or four times off against films of AlN and GaN, and other entries were rougher."}, "notes": ["r is in Voigt's notation, with x along a, y along b and z normal to both. Symmetry gives the entries that aren't listed, and all change sign in the inverted crystal.", "Each largest value is over all polarisations of the light and directions of the field. The field's sense, which isn't given, is the one that makes r positive, and its parts' signs follow that.", "A field E changes the refractive index n by −n³rE/2.", "The electrons' and the ions' parts are given for the six largest entries only.", "The remaining notes are on the crystal's structure and ground state.", "The gap in r²SCAN is typically 20 to 30% too narrow, by our tests."], "structure": {"cell": {"a": 6.408, "b": 6.622, "c": 8.594, "beta": 107.49}, "sites": [["K", "2a", 0.232, 0, 0.4353], ["Y", "2a", 0.2702, 0.0217, 0.9499], ["Si", "2a", 0.2785, 0.4846, 0.1751], ["S", "2a", 0.0791, 0.4311, 0.9324], ["S", "2a", 0.0816, 0.4856, 0.3308], ["S", "2a", 0.4759, 0.7489, 0.2018], ["S", "2a", 0.4814, 0.7526, 0.7783]], "relaxed_in": "r²SCAN", "starting_structure": "a calculated one from the Materials Project"}, "values": {"largest_r_pm_per_V": 2.34, "largest_n3r_pm_per_V": 21.9, "largest_n3r_over_the_permittivity_along_the_field_pm_per_V": 2.04, "of_the_largest_r": {"light_polarised": "along b", "field": "along b", "electrons_part_pm_per_V": 0.95, "ions_part_pm_per_V": 1.39, "clamped_permittivity_along_the_field": 10.8, "vibrations_that_give_most": [{"frequency_cm-1": 108, "part_pm_per_V": 0.6, "kinetic_energy": "64% on S and 30% on Y"}, {"frequency_cm-1": 251, "part_pm_per_V": 0.55, "kinetic_energy": "91% on S"}]}, "r_pm_per_V": {"r22": -2.34, "r32": 0.88, "r52": -0.69, "r12": 0.6, "r43": 0.56, "r61": 0.26, "r63": -0.24, "r41": 0.01}, "electrons_parts_pm_per_V": {"r22": -0.95, "r32": 0.52, "r52": -0.11, "r12": 0.27, "r43": 0.42, "r61": 0.29}, "ions_parts_pm_per_V": {"r22": -1.39, "r32": 0.36, "r52": -0.58, "r12": 0.32, "r43": 0.15, "r61": -0.02}, "refractive_indices_for_light_polarised": {"at θ = 2° from z and φ = 0° from x": 1.897, "along b": 2.108, "at θ = 88° from z and φ = 180° from x": 2.161}}, "ground_state": {"method": "r²SCAN", "program": "dft", "energy_above_hull_meV_per_atom": 0, "magnetic_order": "none"}, "notes_on_the_results": {"notes": ["The electrons' response keeps r²SCAN's own gap, which is about 3.3 eV on its k-mesh, though a mesh can miss the band edges. The cell is clamped, as above its acoustic resonances, so the part that a piezoelectric strain adds is left out.", "The product n³r is largest for about the same light and field as r.", "The ratio of n³r to the clamped permittivity along the field is largest for about the same light and field as r."]}, "run_times": {"this_property": ["r²SCAN DFPT Raman tensors and χ⁽²⁾ with their ground state (14 atoms, 18 k-points, 100-point k-mesh for the density and further k-points of its own for the field's response): 1.8 min on 16 vCPUs (AMD EPYC).", "r²SCAN DFPT Γ-point phonons, permittivity and Born charges with their ground state (14 atoms, 30 k-points, further k-points of its own for the field's response): 45 s on 16 vCPUs (AMD EPYC).", "Together these used 40 vCPU-minutes."]}}